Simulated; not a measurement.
{"formula": "Tl2YInI6", "space_group": "R3", "property": "electric field gradients and quadrupole couplings", "method": {"name": "r²SCAN+rVV10", "program": "dft", "known_error": "In our tests on 74 crystals, 83 quadrupole couplings of various elements lay typically 10% from the measured ones, and within 25% four times in five, though small ones can be far off."}, "notes": ["The gradients are for atoms at rest. Vzz is the tensor's principal value of largest size. A coupling is the size of eQVzz/h, for the isotope's tabulated quadrupole moment Q (Stone, IAEA, INDC(NDS)-0833, 2021). A site's number counts its element's sites in the structure's order.", "Spin–orbit coupling is left out, which can move the gradients at and beside Tl, In and I. In our tests it moved some heavy elements' by next to nothing, and Bi's in Bi₂Se₃ by over half.", "We haven't compared a gradient at Tl1 and Tl2 with measurement, so the known error doesn't cover it.", "The remaining notes are on the crystal's structure and ground state.", "The gap of a halide in r²SCAN+rVV10 is typically 25 to 35% too narrow, by our tests.", "With spin–orbit coupling a gap in r²SCAN+rVV10 is usually too narrow, so it needn't be nearer the real one than the gap without."], "caution": "Some of these results are doubtful; see the notes after them.", "structure": {"cell": {"a": 8.587, "c": 20.855}, "sites": [["Tl", "3a", 0, 0, 0], ["Tl", "3a", 0, 0, 0.4792], ["Y", "3a", 0, 0, 0.6905], ["In", "3a", 0, 0, 0.201], ["I", "9b", 0.02, 0.4011, 0.4373], ["I", "9b", 0.0585, 0.6805, 0.2691]], "relaxed_in": "r²SCAN+rVV10", "starting_structure": "a calculated one from the Alexandria database"}, "values": {"sites": {"Tl1": {"Vzz_1e21_V_per_m2": 3.79, "asymmetry": 0.0}, "Tl2": {"Vzz_1e21_V_per_m2": 4.12, "asymmetry": 0.0}, "Y": {"Vzz_1e21_V_per_m2": 0.074, "asymmetry": 0.0}, "In": {"Vzz_1e21_V_per_m2": 1.78, "asymmetry": 0.0, "isotope": "115In", "quadrupole_coupling_size_MHz": 33.2, "highest_NQR_line_MHz": 5.54}, "I1": {"Vzz_1e21_V_per_m2": 13.8, "asymmetry": 0.67, "Vzz_axis": "towards a neighbouring Y", "isotope": "127I", "quadrupole_coupling_size_MHz": 230, "highest_NQR_line_MHz": 64.2}, "I2": {"Vzz_1e21_V_per_m2": 11.5, "asymmetry": 0.86, "Vzz_axis": "at 15° to its shortest bond (to Y)", "isotope": "127I", "quadrupole_coupling_size_MHz": 191, "highest_NQR_line_MHz": 51.6}}}, "ground_state": {"method": "r²SCAN+rVV10", "program": "dft", "energy_above_hull_meV_per_atom": 60, "magnetic_order": "none"}, "notes_on_the_results": {"notes": ["By Löwdin's projections, I1's p orbital along the axis of Vzz holds 1.70 electrons, and the two across it 1.80 each on average; I2's p orbital along the axis of Vzz holds 1.71 electrons, and the two across it 1.79 each on average. These counts move charge from anions to cations, so they compare only between sites with like neighbours, and to about 0.03 electron. In our tests an imbalance of under 0.2 electron followed the gradient poorly.", "Where the asymmetry is near 1, Vzz's sign and axis say little."]}, "run_times": {"this_property": ["r²SCAN+rVV10 single point with electric field gradients (10 atoms, 98 k-points): 54 s on 4 vCPUs (Intel Xeon).", "r²SCAN+rVV10 single point (10 atoms, 98 k-points): 72 s on 4 vCPUs (Intel Xeon).", "Together these used 8.4 vCPU-minutes."]}}